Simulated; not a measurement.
{"series": "Gd on Ga's site in different crystals, at a charge of 0, as a scatterer of heat", "what_changes": "the host, in order of its own conductivity", "about": "These values are gathered from the members' own records, and the series may have further members that aren't given here. A pair of members is compared in the methods that have both. The methods disagree on it if two put it in opposite orders, each by more than any stated margin, and it's otherwise too close to tell if one is within that margin. Signs are counted likewise. A percentage is null where the mean size is within the margin. Agreement between methods doesn't show that they're right.", "quantities": [{"quantity": "the thermal resistivity that 1e20 defects per cm³ add at 300 K, in m K/kW", "methods_and_checks": ["Each value is from VASP's force constants in that method, our T-matrix for one defect, and phono3py's Boltzmann equation, with our own sum over the three lowest branches. HSE06 and PBEsol take part of their force constants from r²SCAN, so the three aren't independent. Scattering by free carriers is left out, and for dopants that give them the measured added resistivity is typically four times r²SCAN's. For other impurities r²SCAN's is typically off by a factor of 1.6, either way. Both missed our pass mark of 1.5. Defects nearly always lower the conductivity, so the tally of signs says little here."], "members": [{"member": "β-Ga2O3", "note": "It's at 4i (0.3412, 0, 0.1853).", "r²SCAN": 19.8, "HSE06": 18.6, "PBEsol": 21.4}, {"member": "ordered InGaZnO4", "r²SCAN": 9.82, "HSE06": 9.04, "PBEsol": 9.86}, {"member": "GaAs", "r²SCAN": 26.5, "HSE06": 25.1, "PBEsol": 30.9}, {"member": "GaN", "r²SCAN": 6.38, "HSE06": 6.17, "PBEsol": 6.48}], "agreement": {"all methods": {"on_each_member's_sign": {"agree": 4, "disagree": 0}, "on_each_pair's_order": {"agree": 6, "disagree": 0}}, "HSE06 against r²SCAN": {"on_each_member's_sign": {"agree": 4, "disagree": 0}, "on_each_pair's_order": {"agree": 6, "disagree": 0}, "mean_difference": -0.897, "mean_absolute_difference_as_percent_of_the_mean_size": 5.7, "mean_absolute_difference_in_changes_between_members_as_percent_of_their_mean_size": 5.7}, "PBEsol against r²SCAN": {"on_each_member's_sign": {"agree": 4, "disagree": 0}, "on_each_pair's_order": {"agree": 6, "disagree": 0}, "mean_difference": 1.53, "mean_absolute_difference_as_percent_of_the_mean_size": 9.8, "mean_absolute_difference_in_changes_between_members_as_percent_of_their_mean_size": 20.7}}}, {"quantity": "the fall in the conductivity, as a mean over directions, at 300 K with 1e20 defects per cm³, in per cent", "methods_and_checks": ["Each value is from VASP's force constants in that method, our T-matrix for one defect, and phono3py's Boltzmann equation, with our own sum over the three lowest branches. HSE06 and PBEsol take part of their force constants from r²SCAN, so the three aren't independent. Scattering by free carriers is left out, and for dopants that give them the measured added resistivity is typically four times r²SCAN's. For other impurities r²SCAN's is typically off by a factor of 1.6, either way. Both missed our pass mark of 1.5. Defects nearly always lower the conductivity, so the tally of signs says little here."], "members": [{"member": "β-Ga2O3", "note": "It's at 4i (0.3412, 0, 0.1853).", "r²SCAN": 27.3, "HSE06": 23.4, "PBEsol": 26.9}, {"member": "ordered InGaZnO4", "r²SCAN": 19.5, "HSE06": 18.7, "PBEsol": 18.7}, {"member": "GaAs", "r²SCAN": 53.4, "HSE06": 54.0, "PBEsol": 53.3}, {"member": "GaN", "r²SCAN": 60.1, "HSE06": 59.1, "PBEsol": 58.9}], "agreement": {"margin": 1.0, "all methods": {"on_each_member's_sign": {"agree": 4, "disagree": 0}, "on_each_pair's_order": {"agree": 6, "disagree": 0}}, "HSE06 against r²SCAN": {"on_each_member's_sign": {"agree": 4, "disagree": 0}, "on_each_pair's_order": {"agree": 6, "disagree": 0}, "mean_difference": -1.28, "mean_absolute_difference_as_percent_of_the_mean_size": 3.9, "mean_absolute_difference_in_changes_between_members_as_percent_of_their_mean_size": 9.3}, "PBEsol against r²SCAN": {"on_each_member's_sign": {"agree": 4, "disagree": 0}, "on_each_pair's_order": {"agree": 6, "disagree": 0}, "mean_difference": -0.625, "mean_absolute_difference_as_percent_of_the_mean_size": 1.6, "mean_absolute_difference_in_changes_between_members_as_percent_of_their_mean_size": 2.5}}}, {"quantity": "the guest's mean stiffness against being moved alone, as a change in per cent from that of the atom that it replaces", "methods_and_checks": ["Each value is from VASP's force constants in that method, our T-matrix for one defect, and phono3py's Boltzmann equation, with our own sum over the three lowest branches. HSE06 and PBEsol take part of their force constants from r²SCAN, so the three aren't independent. Scattering by free carriers is left out, and for dopants that give them the measured added resistivity is typically four times r²SCAN's. For other impurities r²SCAN's is typically off by a factor of 1.6, either way. Both missed our pass mark of 1.5."], "members": [{"member": "β-Ga2O3", "note": "It's at 4i (0.3412, 0, 0.1853).", "r²SCAN": 13.0, "HSE06": 17.0, "PBEsol": 19.0}, {"member": "ordered InGaZnO4", "r²SCAN": 8.0, "HSE06": 13.0, "PBEsol": 14.0}, {"member": "GaAs", "r²SCAN": 10.0, "HSE06": 6.0, "PBEsol": 8.0}, {"member": "GaN", "r²SCAN": 11.0, "HSE06": 13.0, "PBEsol": 14.0}], "agreement": {"margin": 2.0, "all methods": {"on_each_member's_sign": {"agree": 4, "disagree": 0}, "on_each_pair's_order": {"agree": 2, "disagree": 0, "too_close_to_tell": 4}}, "HSE06 against r²SCAN": {"on_each_member's_sign": {"agree": 4, "disagree": 0}, "on_each_pair's_order": {"agree": 2, "disagree": 0, "too_close_to_tell": 4}, "mean_difference": 1.75, "mean_absolute_difference_as_percent_of_the_mean_size": 35.7, "mean_absolute_difference_in_changes_between_members_as_percent_of_their_mean_size": 181.2}, "PBEsol against r²SCAN": {"on_each_member's_sign": {"agree": 4, "disagree": 0}, "on_each_pair's_order": {"agree": 2, "disagree": 0, "too_close_to_tell": 4}, "mean_difference": 3.25, "mean_absolute_difference_as_percent_of_the_mean_size": 40.5, "mean_absolute_difference_in_changes_between_members_as_percent_of_their_mean_size": 168.8}}}]}